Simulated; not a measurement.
{"formula": "Cs2TaI5Cl", "space_group": "I4mm", "property": "refractive index and optical absorption", "method": {"name": "r²SCAN+rVV10 by independent particles, moved to HSE06's gap, without excitons, local fields, phonons or spin–orbit coupling", "program": "dft", "known_error": "We have no test on magnets, and in our tests on 54 other crystals with direct gaps over 1.2 eV, it missed the refractive index measured below the gap by 3% on average."}, "notes": ["Spin–orbit coupling, which is left out, may change the gap and this spectrum.", "The onsets share the error of HSE06's gap. In our one test on a magnet of a 4d or 5d metal HSE06's gap was about 2 eV wider than the measured one, and in 44 magnetic insulators of 3d metals it missed by 0.7 eV on average.", "The remaining notes are on the crystal's structure and ground state.", "Without a U, the gap in r²SCAN+rVV10 of a compound with moments on an open d shell can be several times too narrow.", "The magnetic orders were compared without spin–orbit coupling, which is strong on Ta, and can change which is lowest.", "r²SCAN+rVV10 can choose the wrong magnetic order, or give one to a crystal that really has none."], "caution": "Some of these results are doubtful; see the notes after them.", "values": {"refractive_index_at_long_wavelengths": 2.08, "electronic_permittivity": 4.33, "refractive_index_at_589_nm": 2.25, "refractive_index_at_589_nm_by_polarisation": {"across c": 2.23, "along c": 2.28}, "birefringence_at_long_wavelengths": 0.014, "birefringence_at_589_nm": 0.046, "abbe_number": null, "onset_of_direct_absorption_at_1_per_μm_eV": 2.46, "onset_above_band_gap_eV": 1.16, "onset_of_direct_absorption_at_10_per_μm_eV": 2.5, "direct_absorption_at_589_nm_per_μm": 0.085, "efficiency_of_an_ideal_solar_cell_0.5_μm_thick_by_direct_absorption_percent": 8.8}, "structure": {"cell": {"a": 8.266, "c": 10.747}, "sites": [["Cs", "4b", 0, 0.5, 0], ["Ta", "2a", 0, 0, 0.2451], ["I", "2a", 0, 0, 0.5028], ["I", "8c", 0.2414, 0.2414, 0.25], ["Cl", "2a", 0, 0, 0.0265]], "relaxed_in": "r²SCAN+rVV10", "starting_structure": "a calculated one from the Alexandria database"}, "ground_state": {"method": "r²SCAN+rVV10", "program": "dft", "energy_above_hull_meV_per_atom": 2, "magnetic_order": "antiferromagnetic"}, "notes_on_the_results": {"notes": ["Every transition is moved up by 0.80 eV, which makes the least direct gap 1.30 eV, as in HSE06. That is also its band gap.", "The transition across r²SCAN+rVV10's least direct gap is forbidden or nearly so: its Kane energy 2|p|²/m is under 0.01 eV. The first transition at that point whose mean Kane energy is 1 eV or more lies 2.21 eV higher.", "Direct absorption that is under 1 per μm, but can still matter in a thick piece, begins at the least direct gap of 1.30 eV.", "Some polarisation reaches 1 per μm at 1.57 eV, but from 1.63 to 2.45 eV none does, and only at 2.46 eV do they all. By axis, it is first reached at 2.46 eV across c and 2.45 eV along c. In between, the strongest absorption falls back to 0.00 per μm, at 2.36 eV.", "Up to 8 eV, the mean ε₂, smoothed by 0.1 eV, has peaks of 1.2 at 2.6 eV, 2.5 at 3.4 eV, 3.0 at 4.2 eV and 5.8 at 7.7 eV.", "Light of 589 nm lies above the direct gap, so the index there is the real part of a complex one, which we haven't tested and which can change fast with the wavelength. The mean index doesn't rise from 656 nm to 486, where it is 2.20 and 2.19, so it has no Abbe number.", "Sunlight (AM1.5G) offers 35.9 mA/cm² above the band gap of 1.30 eV, of which a film 500 nm thick on a mirror, with no reflection at its front, absorbs 9.9. With only the radiative loss of a perfect absorber with that gap, a film's efficiency would be 8.8%. That is as uncertain as the absorption near the edge.", "The shift exceeds the gap that it corrects, so the strength of the absorption near the edge is uncertain. Where that absorption is strong, the index is uncertain too, even at long wavelengths. In a magnet one shift for all transitions is crude, and those within an ion's own shell, which colour many such crystals, are missing. If p, d or f levels of I form a band edge, spin–orbit coupling mixes them, which can brighten a weak or forbidden transition, though not one that parity forbids, and can shrink the spread between polarisations.", "The order of its spins splits polarisations that the given structure makes alike, so the spread of the onsets is unsure, and the birefringence may owe something to that order.", "A weaker band lies below the main absorption, and the onset at 1 per μm may be either's."]}, "run_times": {"this_property": ["HSE06 single point with band energies (18 atoms, 16 k-points, bands at 7 k-points, spin-polarised): 3.2 min on 32 vCPUs (Intel Xeon).", "r²SCAN+rVV10 single point with independent-particle optics (18 atoms, 64 k-points, 255 bands, k·p interpolation between the k-points, spin-polarised): 4.2 min on 16 vCPUs (Intel Xeon).", "r²SCAN+rVV10 single point with independent-particle optics (18 atoms, 64 k-points, 1 k-point for the optics, 36 empty bands, spin-polarised): 49 s on 16 vCPUs (AMD EPYC).", "Together these used 3.0 vCPU-hours."]}}